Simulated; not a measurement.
{"formula": "Ba2Cu(AsO4)2", "space_group": "C2/m", "property": "dielectric response", "method": {"name": "r²SCAN finite displacements for the vibrations and the Born charges, by forces and Berry phases, and HSE06 perturbation theory for the electronic permittivity, at 0 K, in its magnetic order and averaged over that order's domains", "program": "dft", "known_error": "In our tests of this method on magnetic insulators in which HSE06 gave a value, most of them with a U, the electronic permittivity was typically 5% from the measured one (12 crystals, whose mean errors reached 10%), and the static one typically 7% (15, many measured at room temperature, whose mean errors reached 21%)."}, "notes": ["Perturbation theory here doesn't take r²SCAN with spin, so the electronic permittivity is HSE06's, on the same structure.", "The indices and the reflectance, at normal incidence, hold well below the gap and above the vibrations, and the polarisability is by Clausius and Mossotti's relation. A single permittivity is a mean over directions, and the single index and the reflectance follow from the mean electronic permittivity. The principal indices are listed lowest first, and the birefringence is their spread.", "Tensors have x along a and y in the plane of a and b, and a Born tensor is that of the atom at its site's listed position, with a row for each direction of the field. An element's sites are numbered in the structure's order.", "The listed frequencies are harmonic, at Γ and transverse, with each degenerate set given once. Stability away from Γ wasn't calculated.", "The remaining notes are on the crystal's structure and ground state.", "r²SCAN can choose the wrong magnetic order, or give one to a crystal that really has none."], "caution": "The crystal's structure or ground state is in some doubt; see the notes after the results.", "structure": {"cell": {"a": 12.417, "b": 5.323, "c": 7.095, "beta": 106.93}, "sites": [["Ba", "4i", 0.3266, 0, 0.283], ["Cu", "2a", 0, 0, 0], ["As", "4i", 0.3667, 0, 0.7978], ["O", "4i", 0.2337, 0, 0.6473], ["O", "4i", 0.4567, 0, 0.6641], ["O", "8j", 0.1212, 0.2443, 0.0507]], "relaxed_in": "r²SCAN", "starting_structure": "a calculated one, made by putting other elements into a structure from the Materials Project or the Crystallography Open Database and relaxing it with the learned potential PET-OMat"}, "values": {"static_permittivity": 6.96, "electronic_permittivity": 2.81, "ionic_permittivity": 4.14, "refractive_index": 1.68, "principal_refractive_indices": [1.636, 1.686, 1.707], "birefringence": 0.071, "reflectance_below_the_gap": 0.064, "electronic_polarisability_Å3_per_formula_unit": 20.1, "static_permittivity_tensor": [[6.24, 0, -0.47], [0, 7.31, 0], [-0.47, 0, 7.32]], "electronic_permittivity_tensor": [[2.82, 0, 0.06], [0, 2.91, 0], [0.06, 0, 2.7]], "born_charges_e": [{"site": "Ba", "mean": 2.64, "tensor": [[2.9, 0, -0.01], [0, 2.31, 0], [-0.06, 0, 2.71]]}, {"site": "Cu", "mean": 1.77, "tensor": [[1.86, 0, 0.44], [0, 2.76, 0], [0.78, 0, 0.7]]}, {"site": "As", "mean": 3.23, "tensor": [[2.77, 0, 0.3], [0, 3.65, 0], [-0.15, 0, 3.27]]}, {"site": "O1", "mean": -1.69, "tensor": [[-1.69, 0, -0.39], [0, -1.78, 0], [-0.23, 0, -1.61]]}, {"site": "O2", "mean": -1.66, "tensor": [[-2.17, 0, 0.2], [0, -0.97, 0], [0.28, 0, -1.84]]}, {"site": "O3", "mean": -1.7, "tensor": [[-1.37, -0.2, -0.16], [-0.26, -2.29, -0.54], [-0.11, -0.43, -1.43]]}], "infrared_active_frequencies_cm-1": [105, 111, 121, 131, 152, 183, 196, 273, 282, 359, 364, 388, 434, 493, 744, 802, 819, 864], "permittivity_that_each_adds": [0.48, 0.89, 0.28, 0.13, 0.58, 0.0, 0.18, 0.02, 0.42, 0.25, 0.28, 0.13, 0.0, 0.13, 0.2, 0.09, 0.02, 0.09], "other_optical_frequencies_cm-1": [64, 71, 92, 95, 130, 140, 178, 203, 231, 331, 342, 389, 424, 490, 739, 817, 826, 885], "highest_polar_longitudinal_frequency_cm-1": 910}, "ground_state": {"method": "r²SCAN", "program": "dft", "energy_above_hull_meV_per_atom": 5, "magnetic_order": "antiferromagnetic"}, "notes_on_the_results": {"notes": ["Of the 4.14 that the ions add to the mean permittivity, 0.89 comes from the vibration at 111 cm⁻¹ (kinetic energy 47% Ba, 26% O, 15% Cu and 12% As), 0.58 from that at 152 cm⁻¹ (31% Ba, 29% O, 23% As and 17% Cu) and 0.48 from that at 105 cm⁻¹ (50% Ba, 18% Cu, 17% O and 15% As). The polar vibrations' mean frequency, weighted by what each adds and taken over inverse squares, is 150 cm⁻¹.", "The lowest optical vibration's kinetic energy is 53% Ba, 27% O and 20% As, and the highest one's 83% O and 17% As.", "The structure's symmetry forbids piezoelectricity.", "For comparison, the crystal was relaxed again and calculated wholly in PBEsol, with a U of 7 eV on Cu. Its volume there is 1.6% smaller. Its gap on the k-mesh is then 2.09 eV. That gives a mean electronic permittivity of 3.26 and a static one of 7.78, with the lowest vibration at 62 cm⁻¹. That relaxation, and any run in PBEsol with phonons or Berry phases, count in this record's times, but not in its values.", "The remaining notes are on the crystal's structure and ground state.", "Without a U, the gap in r²SCAN of a compound with moments on an open d shell can be several times too narrow."]}, "run_times": {"this_property": ["r²SCAN finite-difference Γ-point phonons with their ground state (26 atoms, 36 k-points, spin-polarised): 5.5 min on 16 vCPUs (AMD EPYC).", "r²SCAN single point with Berry-phase polarisation, 40 runs (26 atoms, 80 k-points, spin-polarised): 12 s to 1.9 min each on 16 vCPUs, summing to 33 min.", "HSE06 single point (26 atoms, 12 k-points, spin-polarised): 74 s on 16 vCPUs (Intel Xeon).", "HSE06 DFPT permittivity and Born charges with their ground state (26 atoms, 12 k-points, further k-points of its own for the field's response, spin-polarised): 5.3 min on 32 vCPUs (Intel Xeon).", "PBEsol+U single point, 3 runs (26 atoms, spin-polarised): from 7 s (24 k-points) to 29 s (112 k-points) on 16 vCPUs (AMD EPYC), summing to 45 s.", "PBEsol+U search for the lowest filling of the orbitals (26 atoms, 8 k-points, spin-polarised, light settings): 23 s on 4 vCPUs (AMD EPYC).", "PBEsol+U relaxation (26 atoms, 24 k-points, spin-polarised, 5 steps): 20 s on 16 vCPUs (AMD EPYC).", "PBEsol+U single point with band energies, 3 runs (26 atoms, 112 k-points, spin-polarised): from 24 s (bands at 15 k-points) to 50 s (bands at 107 k-points) on 16 vCPUs (AMD EPYC), summing to 1.9 min.", "PBEsol+U DFPT Γ-point phonons, permittivity and Born charges with their ground state (26 atoms, 36 k-points, further k-points of its own for the field's response, spin-polarised): 1.8 min on 16 vCPUs (AMD EPYC).", "Together these used 15 vCPU-hours."]}}